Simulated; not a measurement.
{"formula": "Na2ZnCl2F2", "space_group": "C2/m", "property": "orbital make-up of the electronic states", "method": {"name": "r²SCAN, with Löwdin's projections of the states", "program": "our DFT code", "known_error": "In our tests on 61 crystals, our DFT code and VASP agreed within 0.05 eV on a centre and 1 point on a share nine times in ten, but another choice of orbitals often changes a share by 10 to 60% of itself, and typically moves a centre by 0.1 eV, or by 0.3 for an early metal's d and 0.7 for a metal's p."}, "notes": ["Our DFT code projects the states on free atoms' orbitals, made orthogonal by Löwdin's method, and our own script averages over energy, so counts and shares are approximate.", "A shell's centre is the mean energy of the middle 80% of its filled states, over all its element's atoms, and its marks are the means around their 10% and 90% points. Its count includes its share of the bonds, so a formally empty shell has one too.", "What a shell has below the lowest energy that is counted, as in the 2s bands of N, O and F, is left out, so its count can be short.", "In our tests against measurement (in arXiv:1505.05245 and arXiv:2007.11150), r²SCAN put the d states of Zn and Cd 1.6 to 3.2 eV too high.", "Energies are from the valence-band top, and states are counted down to −12 eV, or −17 for Zn 3d. A shell may have gaps between its marks, so its centre is a mean and needn't be a level. Weight in a distant band can pull a mark far out, and the centre too.", "The shares of the highest filled and the lowest empty state are means over any states that are degenerate with them. Those within 0.3 eV can differ, since a flatter band nearby can outweigh that state.", "The remaining notes are on the crystal's structure and ground state.", "The gap of a halide in r²SCAN is typically 25 to 35% too narrow, by our tests."], "caution": "Some of these results are doubtful; see the notes after them.", "structure": {"cell": {"a": 11.881, "b": 3.638, "c": 6.473, "beta": 121.23}, "sites": [["Na", "4i", 0.2068, 0, 0.6701], ["Zn", "2a", 0, 0, 0], ["Cl", "4i", 0.4244, 0, 0.1721], ["F", "4i", 0.1716, 0, 0.2926]], "relaxed_in": "r²SCAN", "starting_structure": "a calculated one from the Alexandria database"}, "values": {"filled_shells": {"Zn 3d": {"electrons_per_atom": 10.0, "centre_eV": -4.14, "lower_mark_eV": -4.8, "upper_mark_eV": -2.0}, "Cl 3p": {"electrons_per_atom": 5.7, "centre_eV": -1.21, "lower_mark_eV": -3.4, "upper_mark_eV": -0.3}, "F 2p": {"electrons_per_atom": 5.8, "centre_eV": -2.46, "lower_mark_eV": -4.2, "upper_mark_eV": -1.0}}, "shares_within_0.3_eV_of_the_valence_band_top_percent": {"Cl 3p": 84, "Zn 3d": 9, "F 2p": 7, "the rest": 1}, "shares_within_0.3_eV_of_the_conduction_band_bottom_percent": {"Cl 3p": 4, "F 2p": 3, "the rest": 93}, "shares_of_the_highest_filled_state_percent": {"Cl 3p": 91, "Zn 3d": 8}, "shares_of_the_lowest_empty_state_percent": {"Cl 3p": 2, "F 2p": 2, "the rest": 95}}, "ground_state": {"method": "r²SCAN", "program": "our DFT code", "energy_above_hull_meV_per_atom": 25, "magnetic_order": "none"}, "notes_on_the_results": {"notes": ["The rest of the states lies in shells that aren't named, such as most elements' outer s, or in no orbital, as between the atoms. At the conduction-band bottom it is so large that the named shells are a poor description. Most metals' empty p shells aren't projected on, so their neighbours' counts and shares take in part of that weight."]}, "run_times": {"this_property": ["Our DFT code, r²SCAN single point with density of states (7 atoms, 8×8×8 k-mesh, 16×16×16 k-mesh for the density of states): 31 s on 16 vCPUs (Intel Xeon)."]}}